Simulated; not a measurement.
{"formula": "C4H6N4O", "space_group": "P2_1/c", "property": "spin–orbit splittings at the band edges", "method": {"name": "r²SCAN with spin–orbit coupling", "program": "dft", "known_error": "In our tests on 11 semiconductors with no atom heavier than tellurium, r²SCAN's split-off energies were typically 5% under the measured ones (in Carrier and Wei, arXiv:cond-mat/0403409), while its gaps are usually too narrow, and its spin splittings have had only one test against measurement (Sakano et al., arXiv:1205.3005)."}, "notes": ["The bands, and so the gap, were made self-consistent with spin–orbit coupling, with no atom moved.", "The crystal has an inversion, which with time reversal keeps every level twofold, so no band's spins are split.", "Coordinates of k are in the reciprocal axes of the conventional cell.", "The remaining notes are on the crystal's structure and ground state.", "In a crystal of molecules, the gap in r²SCAN+rVV10 was typically 35 to 45% narrower than by G₀W₀ in our tests."], "caution": "The crystal's structure or ground state is in some doubt; see the notes after the results.", "structure": {"cell": {"a": 5.002, "b": 13.117, "c": 8.495, "beta": 96.86}, "sites": [["C", "4e", 0.0549, 0.1072, 0.3567], ["C", "4e", 0.1405, 0.148, 0.5048], ["C", "4e", 0.1701, 0.6514, 0.242], ["C", "4e", 0.2056, 0.0297, 0.2967], ["H", "4e", 0.0728, 0.1118, 1.0029], ["H", "4e", 0.2134, 0.1328, 0.8335], ["H", "4e", 0.2384, 0.0184, 0.9198], ["H", "4e", 0.2648, 0.751, 0.0697], ["H", "4e", 0.4127, 0.1157, 0.0078], ["H", "4e", 0.461, 0.7405, 0.7528], ["O", "4e", 0.2291, 0.6233, 0.3854], ["N", "4e", 0.2071, 0.1869, 0.6266], ["N", "4e", 0.2339, 0.0958, 0.9417], ["N", "4e", 0.3149, 0.7233, 0.1804], ["N", "4e", 0.3252, 0.5343, 0.741]], "relaxed_in": "r²SCAN+rVV10", "starting_structure": "a measured one from the Crystallography Open Database"}, "values": {"r²SCAN_gap_without_the_coupling_eV": 4.06, "r²SCAN_gap_with_the_coupling_eV": 4.06, "valence_top_at": "near k = (0.5, 0.17, 0)", "conduction_bottom_at": "Γ", "valence_spin_splitting_meV": 0, "valence_spin_splitting_coefficient_α_eV_Å": 0, "conduction_spin_splitting_meV": 0, "conduction_spin_splitting_coefficient_α_eV_Å": 0}, "ground_state": {"method": "r²SCAN+rVV10", "program": "dft", "energy_above_hull_meV_per_atom": 158, "magnetic_order": "none"}, "notes_on_the_results": {"notes": ["Without the coupling, neither edge is a threefold level that lies clear of the other bands, so no split-off energy is given.", "The remaining notes are on the crystal's structure and ground state.", "Another structure of this formula, a measured one (COD 2018079) in space group P2_1/c too, made of separate C₄H₆ON₄ molecules, lies 97 meV per atom below the crystal."]}, "run_times": {"this_property": ["r²SCAN single point, 2 runs (60 atoms): 8 s (72 k-points) and 11 s (20 k-points) on 16 vCPUs.", "r²SCAN single point with band energies, 2 runs (60 atoms, 20 k-points): 14 s (bands at 20 k-points) and 22 s (bands at 55 k-points) on 16 vCPUs (Intel Xeon).", "r²SCAN+SOC single point with band energies (60 atoms, 20 k-points, with a search for the band edges over many further k-points): 26 s on 16 vCPUs (Intel Xeon).", "Together these used 22 vCPU-minutes."]}}